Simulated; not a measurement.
{"formula": "Li2Pd3B", "space_group": "P4_332", "property": "relaxed structure and ground state", "method": {"name": "MS2", "program": "VASP 6.6.1", "in_general": "The crystal is relaxed with density functional theory in VASP, a plane-wave PAW code, using MS2, a meta-GGA functional, with spin. DFT starts from a learned potential's guess (PET-MAD or PET-OMat) where that lies near the starting structure, and from the starting structure too where the guess goes far. A few collinear magnetic orders are tried wherever a moment survives, and the relaxation keeps the starting symmetry unless such an order lowers it. All this is at 0 K, for perfectly ordered crystals, without zero-point energy, spin–orbit coupling, a Hubbard U or long-range dispersion forces. VASP gives the energies, forces and stresses, and our own optimiser moves the atoms and the cell, with the stress corrected for the finite cutoff. In our tests, runs on one structure settled in states up to 0.17 eV per atom apart, and volumes were up to 8% too small."}, "values": {"volume_Å3_per_atom": 12.76, "density_g_per_cm3": 7.46, "formation_energy_eV_per_atom": -0.384, "band_gap_eV": 0.0, "magnetic_order": "none"}, "structure": {"cell": {"a": 6.741}, "sites": [["Li", "8c", 0.4438, 0.4438, 0.4438], ["Pd", "12d", 0.125, 0.696, 0.554], ["B", "4a", 0.125, 0.125, 0.125]], "relaxed_in": "MS2", "starting_structure": "a measured one from the Crystallography Open Database", "before_relaxation": {"space_group": "P4_332", "cell": {"a": 6.753}, "sites": [["Li", "8c", 0.4428, 0.4428, 0.4428], ["Pd", "12d", 0.125, 0.6958, 0.5542], ["B", "4a", 0.125, 0.125, 0.125]]}}, "measured": ["Measured at an unlisted temperature: a = 6.753 Å (Eibenstein and Jung, Journal of Solid State Chemistry, 1997; COD 1511224). The relaxed volume is 0.5% smaller. In the measured cell, the relaxed fractional coordinates put every atom within 0.02 Å of its measured place."], "notes_on_the_results": {"notes": ["Relaxed Li₂Pd₃B: space group P4_332, 24 atoms in the primitive cell, 12.76 Å³ per atom, 7.46 g/cm³", "Neighbours: Li has 3 Li at 2.56 Å and 9 Pd (3 at 2.72, 3 at 2.83 and 3 at 2.84 Å). Pd has 2 B at 2.13 Å (152° apart), 6 Li (2 at 2.72, 2 at 2.83 and 2 at 2.84 Å) and 6 Pd (4 at 2.78 and 2 at 2.96 Å). B has 6 Pd at 2.13 Å.", "Formation energy: −0.384 eV per atom, from bcc Li (space group Im-3m), fcc Pd (space group Fm-3m, ferromagnetic in MS2, unlike the real metal) and α-rhombohedral B (space group R-3m).", "Magnetism: no moments. No lower state came from starting with parallel spins.", "Band gap (MS2): none, so it is a metal. The density of states at the Fermi level, averaged over about 0.1 eV, is 0.40 per eV per atom."]}, "run_times": {"this_calculation": ["VASP, MS2 single point, 3 runs (24 atoms, light settings): from 6.6 min (5×5×5 k-mesh) to 11 min (5×5×5 k-mesh, spin-polarised) on 4 vCPUs, summing to 26 min.", "VASP, MS2 single point (24 atoms, 256 k-points): 7.0 min on 16 vCPUs (AMD EPYC).", "The learned potential PET-OMat, finite-difference Hessian to precondition DFT's relaxation (24 atoms): 9 s on 4 vCPUs (AMD EPYC).", "VASP, MS2 relaxation (24 atoms, 5×5×5 k-mesh, 3 steps): 13 min on 16 vCPUs (AMD EPYC).", "VASP, MS2 single point with band energies (24 atoms, 128 k-points, bands at 36 k-points): 8.4 min on 16 vCPUs (AMD EPYC).", "Together these used 9.4 vCPU-hours."]}}